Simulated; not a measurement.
{"formula": "AlO(OH)", "space_group": "Pnma", "property": "relaxed structure and ground state", "method": {"name": "rev-vdW-DF2", "program": "VASP 6.6.1", "in_general": "The crystal is relaxed with density functional theory in VASP, a plane-wave PAW code, using rev-vdW-DF2, a nonlocal van der Waals functional, with spin. DFT starts from a learned potential's guess (PET-MAD or PET-OMat) where that lies near the starting structure, and from the starting structure too where the guess goes far. A few collinear magnetic orders are tried wherever a moment survives, and the relaxation keeps the starting symmetry unless such an order lowers it. All this is at 0 K, for perfectly ordered crystals, without zero-point energy, spin–orbit coupling or a Hubbard U. VASP gives the energies, forces and stresses, and our own optimiser moves the atoms and the cell, with the stress corrected for the finite cutoff."}, "values": {"volume_Å3_per_atom": 7.45, "density_g_per_cm3": 3.34, "formation_energy_eV_per_atom": -2.437, "band_gap_eV": 5.74, "least_direct_gap_eV": 5.74, "magnetic_order": "none"}, "structure": {"cell": {"a": 9.468, "b": 2.86, "c": 4.403}, "sites": [["Al", "4c", 0.1433, 0.25, 0.0486], ["O", "4c", 0.3027, 0.25, 0.7953], ["O", "4c", 0.4454, 0.25, 0.3032], ["H", "4c", 0.4089, 0.25, 0.0862]], "relaxed_in": "rev-vdW-DF2", "starting_structure": "a measured one from the Crystallography Open Database", "before_relaxation": {"space_group": "Pnma", "cell": {"a": 9.425, "b": 2.845, "c": 4.401}, "sites": [["Al", "4c", 0.1446, 0.25, 0.0448], ["O", "4c", 0.3012, 0.25, 0.7877], ["O", "4c", 0.4465, 0.25, 0.303], ["H", "4c", 0.4124, 0.25, 0.0905]]}}, "measured": ["Measured at an unlisted temperature: a = 9.425 Å, b = 2.845 Å and c = 4.401 Å (Hill, Physics and Chemistry of Minerals, 1979; COD 9005758). The relaxed volume is 1.0% larger. In the measured cell, the relaxed fractional coordinates put every atom within 0.04 Å of its measured place."], "notes_on_the_results": {"notes": ["Relaxed AlO(OH): space group Pnma, 16 atoms in the primitive cell, 7.45 Å³ per atom, 3.34 g/cm³", "Neighbours: Al has 6 O (2 at 1.87, 1 at 1.88 and 3 at 1.98 Å) [AlO₆ octahedron, angles 77 to 100°]. O1 has 1 H at 1.63 Å on another atom and 3 Al (2 at 1.87 and 1 at 1.88 Å). O2 has 1 H at 1.02 Å and 3 Al at 1.98 Å. H has 1 O at 1.02 Å, and faces 1 O at 1.63 Å (O–H···O 162°). The shortest Al–Al distance is 2.86 Å.", "Formation energy: −2.437 eV per atom, from fcc Al (space group Fm-3m), O₂ molecules and H₂ molecules.", "Magnetism: no moments survive from a start with parallel spins.", "Band gap (rev-vdW-DF2): 5.74 eV, direct, at Γ."]}, "run_times": {"this_calculation": ["VASP, rev-vdW-DF2 single point, 2 runs (16 atoms): 37 s (40 k-points, spin-polarised, light settings) and 50 s (160 k-points) on 32 vCPUs.", "The learned potential PET-OMat, finite-difference Hessian to precondition DFT's relaxation (16 atoms): 10 s on 4 vCPUs (AMD EPYC).", "VASP, rev-vdW-DF2 relaxation (16 atoms, 40 k-points, 4 steps): 94 s on 32 vCPUs (Intel Xeon).", "VASP, rev-vdW-DF2 single point with band energies (16 atoms, 80 k-points, bands at 122 k-points): 76 s on 32 vCPUs (Intel Xeon).", "Together these used 2.3 vCPU-hours."]}}